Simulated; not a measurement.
{"formula": "Ni7Ge", "space_group": "P-6m2", "property": "orbital make-up of the electronic states", "method": {"name": "r²SCAN, with Löwdin's projections of the states", "program": "our DFT code", "known_error": "In our tests on 61 crystals, our DFT code and VASP agreed within 0.05 eV on a centre and 1 point on a share nine times in ten, but another choice of orbitals often changes a share by 10 to 60% of itself, and typically moves a centre by 0.1 eV, or by 0.3 for an early metal's d and 0.7 for a metal's p."}, "notes": ["Our DFT code projects the states on free atoms' orbitals, made orthogonal by Löwdin's method, and our own script averages over energy, so counts and shares are approximate.", "A shell's centre is the mean energy of the middle 80% of its filled states, over all its element's atoms, and its marks are the means around their 10% and 90% points. Its count includes its share of the bonds, so a formally empty shell has one too.", "Energies are from the Fermi level, and states are counted down to −12 eV, or −17 for Ge 4s and Ge 4p. A shell may have gaps between its marks, so its centre is a mean and needn't be a level. Weight in a distant band can pull a mark far out, and the centre too.", "Densities of states are of both spins, and are converged to about 5%, except beside narrow peaks and in dips. Those at the Fermi level are averaged over about 0.1 eV, so beside a steep edge they take in its tail.", "The rest of the states lies in shells that aren't named, such as most elements' outer s, or in no orbital, as between the atoms. Most metals' empty p shells aren't projected on, so their neighbours' counts and shares take in part of that weight.", "The remaining notes are on the crystal's structure and ground state.", "r²SCAN can give a metal moments that are too large, or that the real one lacks, and can choose the wrong order."], "caution": "The crystal's structure or ground state is in some doubt; see the notes after the results.", "structure": {"cell": {"a": 4.951, "c": 4.074}, "sites": [["Ni", "1a", 0, 0, 0], ["Ni", "3j", 0.5031, 0.4969, 0], ["Ni", "3k", 0.8344, 0.1656, 0.5], ["Ge", "1d", "1/3", "2/3", 0.5]], "relaxed_in": "r²SCAN", "starting_structure": "a calculated one from the Alexandria database"}, "values": {"filled_shells": {"Ni 3d": {"electrons_per_atom": 8.8, "centre_eV": -2.19, "lower_mark_eV": -4.2, "upper_mark_eV": -0.6}, "Ge 4s": {"electrons_per_atom": 1.5, "centre_eV": -10.11, "lower_mark_eV": -11.5, "upper_mark_eV": -3.9}, "Ge 4p": {"electrons_per_atom": 3.2, "centre_eV": -5.07, "lower_mark_eV": -7.3, "upper_mark_eV": -2.0}}, "states_at_the_fermi_level_per_eV_per_atom": 1.32, "mean_states_per_eV_per_atom_in_ranges_from_the_fermi_level": {"−1.5 to 0 eV": 1.82, "−0.3 to 0 eV": 1.24, "0 to 0.3 eV": 1.11, "0 to 1.5 eV": 0.56}, "shares_at_the_fermi_level_percent": {"Ni 3d": 93, "Ge 4p": 2, "the rest": 4}, "states_at_the_fermi_level_per_eV_per_atom_of_its_element": {"Ni 3d": 1.39, "Ge 4s": 0.048, "Ge 4p": 0.26}}, "ground_state": {"method": "r²SCAN", "program": "our DFT code", "energy_above_hull_meV_per_atom": 53, "magnetic_order": "ferromagnetic"}, "notes_on_the_results": {"notes": ["Within 1.5 eV of the Fermi level the density of states, per eV and atom and averaged over about 0.1 eV, is highest (2.73) at −1.45 eV. Within 1.5 eV of the Fermi level it is lowest (0.30) at the upper end of that range.", "The remaining notes are on the crystal's structure and ground state.", "Another structure of this formula, one from Alexandria in space group Fm-3m, lies 32 meV per atom below the crystal."]}, "run_times": {"this_property": ["Our DFT code, r²SCAN single point with density of states (8 atoms, 576 k-points, 3,600-point k-mesh for the density of states, spin-polarised): 52 s on 16 vCPUs (AMD EPYC)."]}}